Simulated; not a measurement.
{"formula": "Mg3Pt2Zn2", "space_group": "C2/m", "property": "electric field gradients and quadrupole couplings", "method": {"name": "r²SCAN", "program": "our DFT code", "known_error": "In our tests on 74 crystals, 83 quadrupole couplings of various elements lay typically 10% from the measured ones, and within 25% four times in five, though small ones can be far off."}, "notes": ["The gradients are for atoms at rest. Vzz is the tensor's principal value of largest size. A coupling is the size of eQVzz/h, for the isotope's tabulated quadrupole moment Q (Stone, IAEA, INDC(NDS)-0833, 2021). A site's number counts its element's sites in the structure's order. The gradients are calculated with harder PAW data than usual, which can change the gradients at elements other than Pt by about a tenth.", "Spin–orbit coupling is left out, which can move the gradients at and beside Pt. In our tests it moved some heavy elements' by next to nothing, and Bi's in Bi₂Se₃ by over half.", "The gradient at Pt is what is left of large parts that cancel. In our repeats of gradients over 0.3 × 10²¹ V/m² that passed our other checks, our DFT code's and VASP's sizes differed by over a quarter at 3 of 36 sites of Pd and 12 of 55 of Pt."], "caution": "Some of these results are doubtful; see the notes after them.", "values": {"sites": {"Mg1": {"Vzz_1e21_V_per_m2": 0.26, "asymmetry": 0.46, "isotope": "25Mg", "quadrupole_coupling_size_MHz": 1.26, "highest_NQR_line_MHz": 0.365}, "Mg2": {"Vzz_1e21_V_per_m2": 0.54, "asymmetry": 0.05, "isotope": "25Mg", "quadrupole_coupling_size_MHz": 2.62, "highest_NQR_line_MHz": 0.785}, "Zn": {"Vzz_1e21_V_per_m2": null}}}, "structure": {"cell": {"a": 7.6, "b": 4.415, "c": 7.029, "beta": 111.62}, "sites": [["Mg", "2a", 0, 0, 0], ["Mg", "4i", 0.1412, 0, 0.4227], ["Pt", "4i", 0.4207, 0, 0.2613], ["Zn", "4i", 0.2836, 0, 0.8518]], "relaxed_in": "r²SCAN", "starting_structure": "a calculated one from the Alexandria database"}, "ground_state": {"method": "r²SCAN", "program": "our DFT code", "energy_above_hull_meV_per_atom": 105, "magnetic_order": "none"}, "notes_on_the_results": {"notes": ["In 10²¹ V/m², Vzz comes out as +0.12 (asymmetry 0.27) at Zn. That isn't given as a value, since it changes much with the k-points.", "At Pt, a coarser mesh of k-points changes the gradient by 25%.", "By Löwdin's projections, Pt's d orbitals hold 9.43 electrons, and dxy + dx²−y² − (dxz + dyz)/2 − dz² is 0.00, with z along the axis of Vzz. These counts move charge from anions to cations, so they compare only between sites with like neighbours, and to about 0.03 electron. A positive imbalance makes Vzz more positive, but uneven p orbitals, which aren't counted, often outweigh it.", "At Mg1 and Mg2, a coarser mesh of k-points may change the gradient by up to a quarter, or by 0.04 × 10²¹ V/m² where it is small.", "The remaining notes are on the crystal's structure and ground state.", "The crystal's structure is within 0.1 Å of space group R-3m."]}, "run_times": {"this_property": ["Our DFT code, r²SCAN single point with electric field gradients, 2 runs (7 atoms, 800 eV cutoff): 51 s (1,800 k-points) and 55 s (3,610 k-points) on 16 vCPUs.", "Our DFT code, r²SCAN single point (7 atoms, 768 k-points): 68 s on 4 vCPUs (Intel Xeon).", "Together these used 33 vCPU-minutes."]}}